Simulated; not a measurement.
{"formula": "MnRhAsO6", "space_group": "P-31c", "property": "magnetic moments under pressure", "method": {"name": "r²SCAN+U (U = 1.7 eV on Mn), from cells of slightly less and more volume with the shape and atoms relaxed, at 0 K", "program": "dft", "known_error": "In our tests of r²SCAN on three strongly magnetic metals, the net moment's fall with pressure was within 12% of the measured one in two of them, but three times too small in YFe₂, and in 29 crystals whose d ln m/d ln V was 1 or more, another meta-GGA found no magnetic order in half, and typically differed by a factor of two in the rest."}, "notes": ["The remaining notes are on the crystal's structure and ground state.", "r²SCAN+U can choose the wrong magnetic order, or give one to a crystal that really has none."], "caution": "Some of these results are doubtful; see the notes after them.", "values": {"log_moment_slope_with_log_volume": 1.98, "hydrostatic_bulk_modulus_GPa": 85.9}, "structure": {"cell": {"a": 4.938, "c": 8.734}, "sites": [["Mn", "2b", 0, 0, 0], ["Rh", "2c", "1/3", "2/3", 0.25], ["As", "2d", "2/3", "1/3", 0.25], ["O", "12i", 0.0186, 0.3624, 0.6328]], "relaxed_in": "r²SCAN+U (U = 1.7 eV on Mn)", "starting_structure": "a calculated one from the Alexandria database"}, "ground_state": {"method": "r²SCAN+U", "program": "dft", "energy_above_hull_meV_per_atom": 93, "magnetic_order": "ferrimagnetic", "kind_of_order_is_decided_in_this_method": false}, "notes_on_the_results": {"notes": ["With 2% less and more volume (steps of 0.02 in ln V), and the shape and atoms relaxed, in the same magnetic order, the pressure changes by +1.76 and −1.67 GPa, which is a bulk modulus of 85.9 GPa. Each 1% of volume changes a by 0.17% and c by 0.65%.", "The integral of the spin density's size, which is 0.64 μB per atom, changes by −4.29% when squeezed and by +3.64% when stretched, so d ln m/d ln V is 1.98. The net moment doesn't change.", "Its elastic constants didn't settle whether the structure is mechanically stable, and these results are for it with its symmetry kept.", "The remaining notes are on the crystal's structure and ground state.", "The crystal comes out as a metal with its U, which suits insulators: a U favours moments, and an order of charges or orbitals that would open a gap can be missed.", "The ground state leaves out spin–orbit coupling, which is strong on Rh, and can change or remove the moments, and with them the order and any gap."]}, "run_times": {"this_property": ["r²SCAN+U relaxation in a fixed cell, 5 runs (18 atoms, 600 k-points, spin-polarised): from 37 s (2 steps) to 50 s (3 steps) on 16 vCPUs (AMD EPYC), summing to 3.5 min."]}}